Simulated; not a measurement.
{"formula": "SrRuIrSn2", "space_group": "P4/nmm", "property": "plasma frequency and Fermi velocity", "method": {"name": "r²SCAN", "program": "The DFT code and BoltzTraP2 26.3.1", "known_error": "In our tests on 28 metals, its plasma frequencies missed the measured ones by 13% in the median and were mostly too high, most of all in the magnets Fe and FeSn, at 1.7 and 2.6 times the measured."}, "notes": ["BoltzTraP2 interpolated the bands from 228 irreducible k-points. The sums over the Fermi surface are at 300 K, without spin–orbit coupling. The plasma frequency is Drude's, unscreened. All electrons are taken to have one mean free path λ, which isn't calculated. Correlations that make electrons heavier are left out."], "values": {"plasma_frequency_eV": 3.77, "rms_fermi_velocity_1e5_m_per_s": 4.38, "resistivity_times_mean_free_path_1e-16_ohm_m2": 16.7, "lowest_plasma_frequency_eV": 2.4, "highest_plasma_frequency_eV": 4.29, "resistivity_times_mean_free_path_along_best_axis_1e-16_ohm_m2": 13.1, "resistivity_times_mean_free_path_along_worst_axis_1e-16_ohm_m2": 38.3}, "structure": {"origin_choice": 2, "cell": {"a": 4.612, "c": 10.537}, "sites": [["Sr", "2c", 0.25, 0.25, 0.2354], ["Ru", "2a", 0.75, 0.25, 0], ["Ir", "2c", 0.25, 0.25, 0.6265], ["Sn", "2b", 0.75, 0.25, 0.5], ["Sn", "2c", 0.25, 0.25, 0.8802]], "relaxed_in": "r²SCAN", "starting_structure": "a calculated one from the Open Quantum Materials Database"}, "ground_state": {"method": "r²SCAN", "program": "dft", "energy_above_hull_meV_per_atom": 92, "magnetic_order": "none"}, "notes_on_the_results": {"notes": ["The plasma frequency is 4.29 eV in the ab plane and 2.40 along c, with a root mean square of 3.77. On their own k-mesh, these sums have 0.63 states per eV and atom at the Fermi level.", "The resistivity times λ is 13.1 × 10⁻¹⁶ Ω m² in the ab plane and 38.3 along c, with a harmonic mean of 16.7."]}, "run_times": {"this_property": ["r²SCAN single point with band energies (10 atoms, 196 k-points, bands at 40 k-points): 37 s on 4 vCPUs (Intel Xeon).", "r²SCAN single point with band energies, 4 runs (10 atoms, 196 k-points): from 10 s (bands at 105 k-points) to 21 s (bands at 320 k-points) on 16 vCPUs (Intel Xeon), summing to 62 s.", "BoltzTraP2, band interpolation and Boltzmann transport, 3 runs (10 atoms, 10 bands): from 4 s (40 irreducible k-points) to 4 s (228 irreducible k-points) on 4 vCPUs (AMD EPYC), summing to 12 s.", "Together these used 20 vCPU-minutes."]}}